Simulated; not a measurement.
{"material": "amorphous SiO₂/largely crystalline HfO₂ with an oxide layer of 75% Ti and 25% Hg", "family": "dipole layers between amorphous silica and largely crystalline hafnia", "design": {"dopant": "Ti", "codopant": "Hg", "share": 25}, "added_cations_1e14_per_cm2": {"Hg": 1.81, "Ti": 5.44}, "method": "Learned potentials made this structure. NEP89 quenched the two films, and PET-MAD relaxed them, and then, with every mass set to 25 u, melted the middle of the stack at 5000 K, held it at 3200 K for 4.5 ps, cooled it to 1400 K in 9 ps and then to 100 K, and relaxed it. r²SCAN at 500 eV (PAW, Γ point, dipole correction) then relaxed it for up to 12 steps, towards 0.12 eV/Å. Atoms tagged 0 stayed where the potentials put them, and those tagged 2 moved as one body. The undoped stacks' and crystalline oxides' values were calculated beforehand in the DFT code, with the same PAW files. A threshold shift is the vacuum step of a blank, which is the same stack with a layer of HfO₂, less this stack's.", "check_against_measurements": "This method missed its check: for six elements, differences between mean shifts were 0.32 V off, where 0.25 was allowed and predicting no change gives 0.44. That supports a large change's direction, and not its size. The other quantities are unchecked. No measured shift was compared for Hg. Measured with Ti alone, in other stacks: about +0.25 V for 1 nm of its oxide (Maeng et al., Applied Physics Letters 96, 082905, 2010).", "limits": "There is no silicon channel, gate metal or fixed charge, and the layer was put at the interface by hand. The potentials have no explicit long-range electrostatics. PET-MAD's energies favour large dipoles more than r²SCAN's do, so it probably exaggerates differences between layers. The slab's free faces can set its gap. The melt's height is fixed by an assumed volume for each oxide, which the added thickness mostly repeats.", "note": "This is one small glass. Its step scatters from glass to glass by 0.6 to 1.2 V, depending on the layer, so only the mean of many is a prediction. A state's shares are as the DFT code divides it among the atoms, and another division would give other shares.", "zero_of_the_shifts": "The blank only adds HfO₂ to HfO₂, which should shift nothing, yet its vacuum step lies 0.26 ± 0.05 V from that of the stack with no layer, for an unknown cause. So the zero of these shifts is unsure by about that much, and those from the blank were mostly more negative than the measured ones.", "threshold_shift_of_all_cells_V": {"mean": -0.39, "standard_error": 0.068, "cells": 112, "mean_from_the_stack_with_no_layer": -0.12}, "r2SCAN": {"vacuum_step_hafnia_less_silica_eV": -1.005, "slab_gap_eV": 3.008, "highest_filled_state_shares": {"O": 0.94, "Si": 0.0, "Hf": 0.06, "Ti": 0.0, "Hg": 0.0}, "lowest_empty_state_shares": {"O": 0.21, "Si": 0.0, "Hf": 0.03, "Ti": 0.76, "Hg": 0.0}, "threshold_shift_V": -0.488, "largest_force_left_eV_per_angstrom": 0.114, "dopants": {"Hg": {"effective_coordination_number": 2.03, "oxygen_bond_angstrom": 1.966, "share_of_its_oxygens_on_Si": 0.25, "share_of_its_oxygens_on_Hf": 0.25}, "Ti": {"effective_coordination_number": 4.03, "oxygen_bond_angstrom": 1.84, "share_of_its_oxygens_on_Si": 0.27, "share_of_its_oxygens_on_Hf": 0.55}}, "Si_O_Si_bridges": 44, "oxygens_on_one_Si": 8, "O_O_bonds": 0}, "HSE06_on_that_structure": {"vacuum_step_hafnia_less_silica_eV": -1.102, "slab_gap_eV": 4.194}, "structure_from_the_learned_potentials": {"cell_angstrom": [10.5, 10.5, 29.0], "elements": "O Si Si O O Si Si O O Si O O Si O O O O O Si O O O O O O O O O Si O O Si O O O Si Si O O O Si O O O Si O O Si O O Si Si Si O Si O O O O Si O O Si Si Si O Si Si O O O O Hf Hf O Hf Hf O O O Hf Hf O O O O O O O O O O Hf O O O Hf Hf Hf O O O O O O Hf O Hf O O O O O O O O O Hf Hf Hf O O O Hf O O O Hf O O Hf Hf Hf O O Hf O O Hf O O Hf O Hf O O Ti O Ti O O O O O O Ti Ti Hg Ti Hg Ti O O O O O", "tags": "1000101111101001001100001010101011101111000010000101110001101010001001101211121122121222121222211212211122211212112222212111111212112122221111221111111111111111111111", "positions_angstrom": [[10.202, 10.485, 10.076], [2.773, 7.508, 6.149], [5.548, 6.995, 6.953], [3.584, 1.217, 7.894], [2.296, 1.575, 10.122], [3.217, 6.475, 8.66], [9.894, 5.399, 10.668], [5.251, 4.363, 13.739], [4.117, 10.289, 10.254], [4.313, 10.294, 11.898], [8.375, 2.243, 9.595], [2.497, 7.604, 7.749], [2.023, 1.709, 11.723], [8.548, 8.969, 5.991], [0.393, 4.509, 6.728], [10.249, 9.085, 12.432], [6.854, 7.806, 7.465], [10.115, 5.268, 9.091], [3.75, 1.218, 9.487], [4.268, 8.911, 12.782], [9.142, 8.653, 8.562], [6.147, 5.694, 6.192], [2.276, 0.732, 5.762], [8.913, 0.657, 7.529], [2.201, 3.269, 11.994], [10.33, 0.14, 5.384], [0.561, 1.146, 12.185], [8.212, 4.478, 7.435], [10.029, 10.5, 11.693], [4.796, 1.503, 5.612], [9.4, 3.988, 11.28], [2.027, 4.667, 6.682], [2.974, 6.809, 10.196], [8.432, 0.304, 11.98], [4.899, 2.304, 9.892], [0.05, 9.358, 8.982], [5.474, 3.818, 9.711], [3.182, 0.801, 12.481], [5.847, 0.378, 12.032], [1.954, 7.979, 12.297], [6.69, 4.342, 6.892], [7.545, 0.778, 5.268], [4.416, 7.71, 5.997], [2.776, 3.269, 6.272], [7.11, 10.252, 11.188], [5.593, 3.934, 8.035], [2.401, 5.958, 5.714], [9.656, 5.201, 7.544], [9.346, 6.672, 6.933], [7.326, 2.631, 12.221], [8.824, 0.057, 5.996], [4.981, 5.252, 12.392], [1.59, 7.269, 10.899], [0.838, 8.228, 9.857], [1.202, 10.078, 6.089], [2.55, 5.073, 8.17], [4.798, 6.534, 8.314], [0.786, 5.912, 11.309], [4.648, 4.64, 10.893], [6.364, 1.635, 6.025], [6.978, 4.198, 10.174], [6.475, 1.238, 7.607], [8.026, 3.198, 10.899], [3.366, 1.736, 6.379], [7.773, 1.135, 8.591], [0.888, 9.844, 7.68], [3.227, 7.715, 13.259], [8.456, 7.984, 7.257], [6.737, 3.186, 5.78], [3.775, 6.253, 12.831], [7.184, 0.034, 9.624], [1.851, 8.677, 5.496], [4.563, 1.414, 19.775], [4.574, 2.216, 23.306], [0.281, 2.249, 16.295], [8.236, 3.793, 19.488], [7.744, 7.496, 19.458], [2.823, 1.067, 23.73], [6.536, 2.676, 15.506], [5.808, 6.79, 15.284], [2.821, 10.133, 22.203], [6.326, 10.132, 22.201], [8.714, 1.863, 14.524], [4.574, 3.468, 21.724], [6.481, 0.161, 14.652], [6.326, 8.759, 23.671], [9.824, 8.758, 23.682], [8.085, 8.72, 21.72], [9.394, 2.148, 19.77], [2.822, 6.32, 23.731], [6.487, 4.639, 20.002], [4.574, 0.744, 21.915], [9.821, 4.878, 22.207], [8.073, 5.996, 21.911], [6.325, 1.067, 23.729], [2.979, 5.104, 20.139], [8.099, 0.558, 19.231], [4.573, 7.466, 23.303], [1.757, 3.725, 16.893], [1.066, 8.72, 21.72], [8.076, 3.47, 21.722], [5.808, 6.946, 19.22], [1.347, 3.379, 18.847], [4.512, 3.197, 18.873], [1.073, 0.747, 21.914], [2.82, 4.879, 22.209], [4.572, 5.994, 21.916], [0.898, 1.72, 19.867], [5.499, 4.65, 17.011], [6.325, 3.508, 23.677], [0.987, 0.488, 18.268], [8.076, 0.747, 21.911], [10.297, 7.059, 15.343], [4.776, 0.815, 17.926], [1.072, 3.469, 21.727], [2.819, 8.759, 23.671], [6.323, 6.318, 23.73], [8.076, 2.214, 23.305], [6.323, 4.88, 22.206], [5.073, 2.522, 17.006], [4.575, 8.719, 21.72], [6.32, 0.493, 20.18], [8.934, 0.67, 17.227], [1.161, 5.693, 19.448], [7.255, 2.299, 18.198], [7.716, 9.211, 18.698], [9.805, 4.899, 20.118], [8.075, 7.466, 23.302], [2.741, 7.718, 14.802], [9.819, 3.506, 23.681], [0.69, 8.843, 19.182], [1.669, 6.982, 16.39], [1.07, 7.467, 23.304], [8.108, 6.69, 17.622], [9.82, 6.314, 23.732], [9.824, 10.128, 22.205], [9.823, 1.063, 23.732], [1.071, 5.995, 21.916], [4.685, 5.327, 18.923], [9.876, 7.459, 19.557], [2.742, 0.69, 20.167], [8.464, 2.562, 16.416], [2.823, 3.509, 23.682], [1.073, 2.213, 23.309], [1.362, 5.017, 15.368], [2.85, 5.541, 17.551], [9.167, 5.828, 16.576], [10.222, 9.944, 15.076], [7.116, 1.658, 13.872], [3.282, 2.754, 16.228], [8.043, 4.911, 15.363], [6.345, 6.122, 12.294], [8.838, 6.557, 11.024], [8.224, 7.924, 13.775], [2.05, 7.466, 19.292], [6.158, 5.077, 15.298], [0.136, 0.413, 16.629], [1.764, 4.178, 13.644], [9.914, 8.474, 14.155], [6.114, 8.759, 15.078], [7.648, 7.283, 12.136], [0.919, 8.718, 17.167], [9.927, 10.28, 20.121], [8.991, 4.123, 17.573], [0.371, 5.758, 17.537], [6.933, 8.663, 11.282]]}, "structure_after_r2SCAN": {"cell_angstrom": [10.5, 10.5, 29.0], "elements": "O Si Si O O Si Si O O Si O O Si O O O O O Si O O O O O O O O O Si O O Si O O O Si Si O O O Si O O O Si O O Si O O Si Si Si O Si O O O O Si O O Si Si Si O Si Si O O O O Hf Hf O Hf Hf O O O Hf Hf O O O O O O O O O O Hf O O O Hf Hf Hf O O O O O O Hf O Hf O O O O O O O O O Hf Hf Hf O O O Hf O O O Hf O O Hf Hf Hf O O Hf O O Hf O O Hf O Hf O O Ti O Ti O O O O O O Ti Ti Hg Ti Hg Ti O O O O O", "tags": "1000101111101001001100001010101011101111000010000101110001101010001001101211121122121222121222211212211122211212112222212111111212112122221111221111111111111111111111", "positions_angstrom": [[10.181, 10.54, 10.011], [2.773, 7.508, 6.149], [5.548, 6.995, 6.953], [3.584, 1.217, 7.894], [2.258, 1.545, 10.062], [3.217, 6.475, 8.66], [9.901, 5.461, 10.658], [5.258, 4.438, 13.658], [4.158, 10.356, 10.244], [4.338, 10.429, 11.878], [8.374, 2.283, 9.552], [2.497, 7.604, 7.749], [2.001, 1.763, 11.652], [8.548, 8.969, 5.991], [0.393, 4.509, 6.728], [10.208, 9.068, 12.241], [6.854, 7.806, 7.465], [10.115, 5.268, 9.091], [3.744, 1.261, 9.477], [4.307, 9.055, 12.739], [9.142, 8.653, 8.562], [6.147, 5.694, 6.192], [2.276, 0.732, 5.762], [8.913, 0.657, 7.529], [2.09, 3.343, 11.798], [10.33, 0.14, 5.384], [0.579, 1.143, 12.153], [8.212, 4.478, 7.435], [10.027, 10.544, 11.625], [4.796, 1.503, 5.612], [9.389, 4.057, 11.267], [2.027, 4.667, 6.682], [2.968, 6.824, 10.194], [8.446, 0.384, 11.97], [4.851, 2.378, 9.908], [0.05, 9.358, 8.982], [5.476, 3.869, 9.7], [3.212, 0.951, 12.44], [5.872, 0.498, 12.024], [1.988, 8.042, 12.313], [6.69, 4.342, 6.892], [7.545, 0.778, 5.268], [4.416, 7.71, 5.997], [2.776, 3.269, 6.272], [7.114, 10.313, 11.204], [5.593, 3.934, 8.035], [2.401, 5.958, 5.714], [9.656, 5.201, 7.544], [9.346, 6.672, 6.933], [7.291, 2.702, 12.112], [8.824, 0.057, 5.996], [5.045, 5.36, 12.337], [1.61, 7.322, 10.916], [0.87, 8.269, 9.859], [1.202, 10.078, 6.089], [2.55, 5.073, 8.17], [4.798, 6.534, 8.314], [0.779, 5.981, 11.328], [4.677, 4.742, 10.856], [6.364, 1.635, 6.025], [6.991, 4.273, 10.108], [6.475, 1.238, 7.607], [8.035, 3.271, 10.825], [3.366, 1.736, 6.379], [7.773, 1.135, 8.591], [0.888, 9.844, 7.68], [3.316, 7.846, 13.229], [8.456, 7.984, 7.257], [6.737, 3.186, 5.78], [3.886, 6.412, 12.764], [7.195, 0.049, 9.635], [1.851, 8.677, 5.496], [4.692, 1.536, 19.479], [4.712, 2.44, 23.015], [0.413, 2.479, 16.014], [8.348, 3.964, 19.221], [7.902, 7.666, 19.122], [2.96, 1.291, 23.439], [6.68, 2.794, 15.278], [5.928, 6.885, 15.128], [2.958, 10.357, 21.911], [6.464, 10.356, 21.91], [8.872, 2.031, 14.298], [4.711, 3.692, 21.433], [6.746, 0.208, 14.598], [6.463, 8.983, 23.38], [9.962, 8.982, 23.391], [8.222, 8.944, 21.428], [9.546, 2.346, 19.51], [2.959, 6.544, 23.44], [6.621, 4.85, 19.731], [4.711, 0.968, 21.624], [9.959, 5.102, 21.916], [8.211, 6.22, 21.62], [6.462, 1.291, 23.438], [3.1, 5.392, 19.859], [8.252, 0.739, 18.943], [4.711, 7.69, 23.012], [1.938, 3.924, 16.615], [1.203, 8.944, 21.428], [8.214, 3.694, 21.431], [5.979, 7.12, 18.854], [1.484, 3.629, 18.597], [4.643, 3.333, 18.617], [1.21, 0.971, 21.622], [2.958, 5.103, 21.918], [4.71, 6.218, 21.625], [1.036, 1.949, 19.587], [5.71, 4.756, 16.79], [6.463, 3.732, 23.386], [1.135, 0.759, 17.984], [8.213, 0.971, 21.62], [10.497, 7.218, 15.191], [4.909, 0.936, 17.643], [1.21, 3.693, 21.436], [2.957, 8.983, 23.38], [6.461, 6.542, 23.438], [8.213, 2.438, 23.013], [6.461, 5.104, 21.915], [5.204, 2.652, 16.745], [4.712, 8.943, 21.428], [6.47, 0.667, 19.888], [9.096, 0.881, 16.964], [1.244, 5.853, 19.185], [7.402, 2.482, 17.949], [7.883, 9.391, 18.396], [9.9, 5.116, 19.838], [8.213, 7.69, 23.011], [2.937, 7.921, 14.787], [9.957, 3.73, 23.389], [0.847, 9.1, 18.855], [1.862, 7.214, 16.362], [1.208, 7.691, 23.012], [8.304, 6.91, 17.286], [9.958, 6.538, 23.44], [9.961, 10.352, 21.913], [9.961, 1.287, 23.441], [1.209, 6.219, 21.624], [4.824, 5.494, 18.633], [10.088, 7.663, 19.27], [2.863, 0.815, 19.871], [8.619, 2.78, 16.158], [2.961, 3.733, 23.391], [1.21, 2.437, 23.018], [1.597, 5.259, 15.146], [3.106, 5.618, 17.251], [9.347, 5.973, 16.288], [10.291, 10.15, 14.779], [7.26, 1.709, 13.734], [3.426, 2.875, 15.967], [8.219, 4.999, 15.106], [6.464, 6.143, 12.278], [8.858, 6.646, 10.945], [8.324, 7.946, 13.771], [2.159, 7.611, 18.54], [6.312, 5.181, 15.088], [0.278, 0.622, 16.335], [1.861, 4.343, 13.442], [10.02, 8.59, 14.033], [6.262, 8.846, 15.016], [7.728, 7.36, 12.13], [0.912, 9.061, 16.862], [10.067, 10.473, 19.823], [9.124, 4.322, 17.342], [0.541, 5.86, 17.274], [6.911, 8.736, 11.359]]}, "run_times": ["melt and quench of 2 cells with the learned potential PET-MAD, 64 runs (166 atoms): 3,304 to 5,383 s each on 4 vCPUs (AMD EPYC, Intel Xeon).", "r²SCAN relaxation, 123 runs (166 atoms): 114 to 1,283 s each on 16 vCPUs (AMD EPYC, Intel Xeon).", "HSE06 single point, 4 runs (166 atoms): 434 to 530 s each on 16 vCPUs (AMD EPYC)."]}